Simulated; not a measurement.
{"material": "amorphous SiO₂/largely crystalline HfO₂ with an oxide layer of 75% Ge and 25% Ta", "family": "dipole layers between amorphous silica and largely crystalline hafnia", "design": {"dopant": "Ta", "codopant": "Ge", "share": 75}, "added_cations_1e14_per_cm2": {"Ge": 5.44, "Ta": 1.81}, "method": "Learned potentials made this structure. NEP89 quenched the two films, and PET-MAD relaxed them, and then, with every mass set to 25 u, melted the middle of the stack at 5000 K, held it at 3200 K for 4.5 ps, cooled it to 1400 K in 9 ps and then to 100 K, and relaxed it. r²SCAN at 500 eV (PAW, Γ point, dipole correction) then relaxed it for up to 12 steps, towards 0.12 eV/Å. Atoms tagged 0 stayed where the potentials put them, and those tagged 2 moved as one body. The undoped stacks' and crystalline oxides' values were calculated beforehand in the DFT code, with the same PAW files. A threshold shift is the vacuum step of a blank, which is the same stack with a layer of HfO₂, less this stack's.", "check_against_measurements": "This method missed its check: for six elements, differences between mean shifts were 0.32 V off, where 0.25 was allowed and predicting no change gives 0.44. That supports a large change's direction, and not its size. The other quantities are unchecked. No measured shift was compared for Ge.", "limits": "There is no silicon channel, gate metal or fixed charge, and the layer was put at the interface by hand. The potentials have no explicit long-range electrostatics. PET-MAD's energies favour large dipoles more than r²SCAN's do, so it probably exaggerates differences between layers. The slab's free faces can set its gap. The melt's height is fixed by an assumed volume for each oxide, which the added thickness mostly repeats.", "note": "This is one small glass. Its step scatters from glass to glass by 0.6 to 1.2 V, depending on the layer, so only the mean of many is a prediction. A state's shares are as the DFT code divides it among the atoms, and another division would give other shares.", "zero_of_the_shifts": "The blank only adds HfO₂ to HfO₂, which should shift nothing, yet its vacuum step lies 0.26 ± 0.05 V from that of the stack with no layer, for an unknown cause. So the zero of these shifts is unsure by about that much, and those from the blank were mostly more negative than the measured ones. This layer's mean shift is negative from the blank and positive from the stack with no layer, so the calculation doesn't show which way it moves a threshold.", "threshold_shift_of_all_cells_V": {"mean": -0.209, "standard_error": 0.072, "cells": 126, "mean_from_the_stack_with_no_layer": 0.06}, "r2SCAN": {"vacuum_step_hafnia_less_silica_eV": -1.136, "slab_gap_eV": 3.831, "highest_filled_state_shares": {"O": 0.96, "Si": 0.0, "Hf": 0.04, "Ge": 0.0, "Ta": 0.0}, "lowest_empty_state_shares": {"O": 0.38, "Si": 0.01, "Hf": 0.14, "Ge": 0.05, "Ta": 0.42}, "threshold_shift_V": -0.14, "largest_force_left_eV_per_angstrom": 0.376, "dopants": {"Ge": {"effective_coordination_number": 3.94, "oxygen_bond_angstrom": 1.757, "share_of_its_oxygens_on_Si": 0.3, "share_of_its_oxygens_on_Hf": 0.55}, "Ta": {"effective_coordination_number": 5.05, "oxygen_bond_angstrom": 1.969, "share_of_its_oxygens_on_Si": 0.1, "share_of_its_oxygens_on_Hf": 0.9}}, "Si_O_Si_bridges": 43, "oxygens_on_one_Si": 10, "O_O_bonds": 0}, "structure_from_the_learned_potentials": {"cell_angstrom": [10.5, 10.5, 29.0], "elements": "O O O O O O Si O Si Si Si O O O O O Si Si Si O O O O O O Si Si Si O O O Si O O O O Si O O O O Si O O O O Si Si O O Si Si O O Si O O O O O Si Si Si Si O O O Si O O O Si O O Hf O O Hf Hf Hf O O O Hf O O O O Hf O O O Hf O O Hf O O O O Hf O Hf O O Hf O O O O O O Hf Hf Hf O Hf Hf O O O Hf Hf O Hf O O O Hf O Hf O O O O O O O O Hf Hf O O Hf O O Ge O O Ge O Ta O Ta Ge O Ge O O O O Ge O O O O O Ge O", "tags": "0100011001001011101011011001110111101000011011110111000011000001101010102222111211211221221221212221112212222111221111111222111212112121212222111111111111111111111111111", "positions_angstrom": [[2.609, 7.785, 8.179], [5.544, 3.614, 13.873], [5.663, 5.964, 8.396], [4.306, 8.141, 6.231], [8.296, 1.01, 6.068], [7.901, 6.669, 12.442], [7.322, 3.234, 10.156], [8.242, 5.737, 7.391], [5.286, 4.387, 8.33], [2.541, 0.712, 13.924], [10.488, 8.053, 6.345], [6.395, 3.799, 7.321], [2.733, 0.986, 12.31], [2.153, 3.563, 5.611], [5.821, 3.629, 9.656], [1.291, 8.077, 10.347], [1.914, 4.676, 12.053], [8.825, 5.439, 5.905], [1.23, 7.306, 8.947], [3.838, 4.085, 7.668], [4.352, 1.062, 9.967], [3.336, 4.902, 12.838], [0.274, 1.742, 5.901], [8.043, 4.538, 10.802], [5.42, 8.672, 12.648], [6.728, 1.001, 6.398], [0.624, 3.317, 6.145], [4.027, 8.568, 13.528], [7.438, 6.808, 9.841], [8.324, 2.591, 9.07], [6.477, 1.127, 8.026], [5.57, 0.292, 9.181], [2.716, 2.143, 14.689], [6.396, 10.031, 10.385], [4.358, 3.004, 11.647], [6.797, 8.0, 7.415], [0.989, 4.097, 9.273], [1.538, 8.068, 5.827], [9.853, 0.628, 8.095], [2.889, 5.972, 6.156], [6.051, 10.086, 5.974], [1.404, 7.717, 11.907], [0.224, 2.768, 9.85], [4.785, 4.361, 5.251], [5.238, 0.684, 12.438], [2.118, 4.147, 10.507], [4.127, 1.437, 11.548], [9.63, 1.657, 9.362], [9.567, 6.902, 5.607], [0.87, 3.678, 12.815], [6.203, 9.964, 12.021], [7.222, 5.889, 11.199], [9.976, 4.324, 5.575], [4.895, 9.647, 8.296], [7.15, 6.618, 8.208], [6.222, 2.207, 5.414], [4.056, 4.13, 16.142], [0.867, 5.727, 9.128], [7.487, 4.775, 5.142], [0.604, 3.731, 7.7], [3.409, 4.463, 6.134], [5.507, 8.925, 6.977], [6.265, 3.812, 5.7], [4.804, 4.243, 12.561], [2.822, 8.249, 12.5], [0.049, 7.833, 7.997], [9.444, 0.751, 10.709], [2.859, 7.511, 6.596], [5.762, 5.341, 11.791], [9.984, 9.557, 5.996], [7.136, 2.174, 11.361], [9.77, 0.587, 6.489], [8.969, 3.64, 21.844], [1.976, 8.891, 21.851], [7.219, 10.305, 22.329], [3.719, 1.245, 23.858], [1.114, 7.489, 18.866], [4.842, 10.062, 16.596], [1.866, 3.595, 19.743], [5.471, 2.392, 23.432], [1.222, 6.128, 12.069], [9.735, 6.016, 17.684], [3.724, 8.936, 23.809], [8.908, 2.034, 19.845], [4.849, 7.642, 19.653], [1.972, 6.169, 22.041], [7.222, 6.496, 23.853], [0.509, 10.083, 20.022], [7.221, 5.055, 22.328], [1.972, 3.641, 21.847], [8.136, 8.659, 17.574], [5.474, 3.638, 21.845], [3.72, 10.304, 22.333], [8.584, 7.615, 19.625], [8.971, 8.889, 21.847], [10.07, 8.759, 18.839], [0.222, 6.496, 23.856], [5.469, 0.918, 22.044], [7.221, 1.246, 23.854], [5.65, 2.979, 18.937], [1.093, 6.217, 16.988], [3.044, 10.0, 17.657], [8.97, 2.393, 23.429], [3.722, 3.687, 23.803], [3.544, 10.436, 20.17], [1.973, 7.64, 23.433], [1.971, 0.919, 22.043], [0.22, 1.247, 23.856], [3.723, 6.494, 23.854], [4.098, 7.486, 14.705], [3.162, 6.528, 17.511], [3.304, 5.119, 20.109], [0.221, 10.306, 22.332], [3.721, 5.055, 22.327], [0.05, 8.908, 14.554], [5.689, 0.053, 18.259], [6.589, 7.342, 18.849], [3.069, 6.953, 19.459], [7.139, 5.654, 20.086], [0.128, 2.833, 15.459], [5.508, 7.993, 17.1], [5.472, 7.641, 23.429], [1.971, 2.392, 23.431], [0.22, 8.937, 23.807], [5.284, 1.217, 19.738], [1.555, 1.737, 17.24], [0.302, 4.945, 20.246], [8.971, 0.916, 22.041], [4.853, 6.378, 16.157], [5.469, 8.89, 21.845], [10.207, 1.068, 16.56], [7.255, 0.924, 20.284], [5.472, 6.167, 22.039], [3.136, 2.096, 19.254], [7.218, 8.938, 23.804], [8.34, 3.761, 18.857], [7.221, 3.689, 23.805], [4.904, 1.442, 15.941], [0.218, 3.688, 23.803], [0.221, 5.056, 22.329], [8.972, 7.641, 23.432], [8.972, 6.168, 22.042], [1.535, 4.954, 15.41], [9.096, 5.652, 19.53], [1.1, 0.143, 14.43], [3.622, 9.99, 14.347], [7.958, 6.26, 14.147], [0.96, 7.688, 15.692], [0.202, 8.418, 12.701], [8.433, 1.214, 12.058], [7.688, 10.238, 12.652], [2.127, 3.354, 16.116], [8.973, 1.306, 18.021], [2.075, 0.454, 18.91], [10.034, 3.512, 13.92], [6.474, 6.063, 14.978], [6.729, 3.964, 18.065], [9.094, 2.122, 13.387], [9.143, 10.197, 15.422], [9.117, 4.948, 14.303], [1.681, 4.278, 17.825], [7.835, 9.053, 15.911], [6.207, 5.633, 17.727], [6.861, 3.386, 16.391], [0.433, 9.957, 17.48], [8.648, 7.782, 14.846], [0.432, 2.144, 19.809], [5.364, 3.038, 15.526], [6.389, 9.686, 15.31]]}, "structure_after_r2SCAN": {"cell_angstrom": [10.5, 10.5, 29.0], "elements": "O O O O O O Si O Si Si Si O O O O O Si Si Si O O O O O O Si Si Si O O O Si O O O O Si O O O O Si O O O O Si Si O O Si Si O O Si O O O O O Si Si Si Si O O O Si O O O Si O O Hf O O Hf Hf Hf O O O Hf O O O O Hf O O O Hf O O Hf O O O O Hf O Hf O O Hf O O O O O O Hf Hf Hf O Hf Hf O O O Hf Hf O Hf O O O Hf O Hf O O O O O O O O Hf Hf O O Hf O O Ge O O Ge O Ta O Ta Ge O Ge O O O O Ge O O O O O Ge O", "tags": "0100011001001011101011011001110111101000011011110111000011000001101010102222111211211221221221212221112212222111221111111222111212112121212222111111111111111111111111111", "positions_angstrom": [[2.609, 7.785, 8.179], [5.775, 3.764, 13.745], [5.663, 5.964, 8.396], [4.306, 8.141, 6.231], [8.296, 1.01, 6.068], [8.127, 6.719, 12.319], [7.398, 3.285, 10.1], [8.242, 5.737, 7.391], [5.286, 4.387, 8.33], [2.71, 0.798, 13.788], [10.488, 8.053, 6.345], [6.395, 3.799, 7.321], [2.826, 1.011, 12.173], [2.153, 3.563, 5.611], [5.873, 3.636, 9.638], [1.319, 8.161, 10.29], [2.068, 4.807, 11.948], [8.825, 5.439, 5.905], [1.23, 7.324, 8.942], [3.838, 4.085, 7.668], [4.41, 1.121, 9.909], [3.504, 5.046, 12.694], [0.274, 1.742, 5.901], [8.153, 4.614, 10.645], [5.559, 8.756, 12.527], [6.728, 1.001, 6.398], [0.624, 3.317, 6.145], [4.169, 8.643, 13.39], [7.49, 6.9, 9.788], [8.373, 2.593, 9.018], [6.477, 1.127, 8.026], [5.598, 0.297, 9.154], [3.001, 2.235, 14.486], [6.488, 10.106, 10.332], [4.445, 3.073, 11.619], [6.797, 8.0, 7.415], [1.016, 4.136, 9.256], [1.538, 8.068, 5.827], [9.853, 0.628, 8.095], [2.889, 5.972, 6.156], [6.051, 10.086, 5.974], [1.528, 7.838, 11.843], [0.265, 2.816, 9.862], [4.785, 4.361, 5.251], [5.35, 0.78, 12.373], [2.232, 4.234, 10.403], [4.227, 1.512, 11.479], [9.688, 1.685, 9.347], [9.567, 6.902, 5.607], [1.054, 3.765, 12.684], [6.332, 10.068, 11.965], [7.365, 5.958, 11.12], [9.976, 4.324, 5.575], [4.895, 9.647, 8.296], [7.15, 6.618, 8.208], [6.222, 2.207, 5.414], [4.379, 4.293, 16.006], [0.833, 5.754, 9.128], [7.487, 4.775, 5.142], [0.604, 3.731, 7.7], [3.409, 4.463, 6.134], [5.507, 8.925, 6.977], [6.265, 3.812, 5.7], [4.957, 4.342, 12.465], [2.991, 8.332, 12.339], [0.049, 7.833, 7.997], [9.53, 0.795, 10.698], [2.859, 7.511, 6.596], [5.907, 5.431, 11.685], [9.984, 9.557, 5.996], [7.26, 2.293, 11.364], [9.77, 0.587, 6.489], [9.634, 3.917, 21.465], [2.642, 9.168, 21.472], [7.885, 10.581, 21.95], [4.385, 1.522, 23.479], [1.225, 7.657, 18.598], [5.116, 10.248, 16.382], [2.49, 3.9, 19.394], [6.136, 2.669, 23.053], [1.345, 6.244, 12.012], [10.051, 6.156, 17.207], [4.39, 9.213, 23.43], [9.584, 2.243, 19.532], [5.132, 7.865, 19.379], [2.638, 6.446, 21.662], [7.888, 6.772, 23.474], [1.156, 10.311, 19.608], [7.886, 5.331, 21.949], [2.637, 3.918, 21.468], [8.305, 8.887, 17.291], [6.14, 3.915, 21.466], [4.386, 10.581, 21.954], [8.977, 7.89, 19.281], [9.636, 9.166, 21.468], [10.324, 9.183, 18.454], [0.888, 6.772, 23.477], [6.135, 1.194, 21.665], [7.887, 1.523, 23.475], [6.263, 3.257, 18.715], [1.444, 6.388, 16.642], [3.36, 10.108, 17.511], [9.636, 2.669, 23.05], [4.388, 3.964, 23.424], [4.241, 10.791, 19.874], [2.639, 7.917, 23.054], [2.637, 1.196, 21.664], [0.886, 1.524, 23.477], [4.389, 6.77, 23.475], [4.29, 7.555, 14.548], [3.405, 6.782, 17.308], [3.862, 5.41, 19.735], [0.887, 10.583, 21.953], [4.387, 5.331, 21.948], [0.248, 8.99, 14.516], [6.169, 0.264, 17.921], [6.935, 7.606, 18.568], [3.32, 7.255, 19.263], [7.766, 5.732, 19.645], [0.41, 2.948, 15.33], [5.769, 8.186, 16.894], [6.138, 7.918, 23.05], [2.637, 2.669, 23.052], [0.886, 9.214, 23.428], [5.948, 1.475, 19.402], [1.932, 1.758, 17.034], [0.923, 5.238, 19.884], [9.637, 1.193, 21.662], [5.119, 6.542, 16.005], [6.135, 9.166, 21.466], [10.663, 1.077, 16.22], [7.903, 1.132, 19.927], [6.138, 6.443, 21.66], [3.75, 2.431, 18.865], [7.884, 9.214, 23.425], [9.022, 3.876, 18.462], [7.887, 3.965, 23.426], [5.207, 1.648, 15.773], [0.884, 3.965, 23.424], [0.887, 5.333, 21.95], [9.638, 7.918, 23.053], [9.638, 6.445, 21.663], [1.886, 5.024, 15.106], [9.723, 5.999, 19.118], [1.259, 0.333, 14.37], [3.76, 10.063, 14.227], [8.215, 6.387, 14.031], [1.366, 7.614, 15.153], [0.402, 8.658, 12.623], [8.561, 1.326, 12.044], [7.804, 10.352, 12.6], [2.488, 3.49, 15.879], [9.751, 0.97, 17.98], [2.675, 0.785, 18.772], [10.257, 3.647, 13.828], [6.705, 6.206, 14.797], [7.328, 4.306, 17.893], [9.245, 2.306, 13.309], [9.246, 10.48, 15.126], [9.394, 5.105, 14.228], [1.993, 4.436, 17.52], [8.015, 9.302, 15.627], [6.596, 5.892, 17.489], [7.26, 3.617, 16.217], [0.577, 9.625, 16.69], [8.881, 7.936, 14.702], [1.102, 2.372, 19.574], [5.741, 3.239, 15.422], [6.521, 9.783, 14.999]]}, "run_times": ["melt and quench of 2 cells with the learned potential PET-MAD, 64 runs (169 atoms): 2,138 to 6,758 s each on 4 vCPUs (AMD EPYC, Intel Xeon).", "r²SCAN relaxation, 127 runs (169 atoms): 109 to 902 s each on 16 vCPUs (AMD EPYC, Intel Xeon).", "HSE06 single point, 4 runs (169 atoms): 449 to 876 s each on 16 vCPUs (AMD EPYC, Intel Xeon)."]}